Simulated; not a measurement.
{"formula": "Ca2Zn17", "space_group": "R-3m", "property": "plasma frequency and Fermi velocity", "method": {"name": "r²SCAN", "program": "Our DFT code and BoltzTraP2 26.3.1", "known_error": "In our tests on 28 metals, its plasma frequencies missed the measured ones by 13% in the median and were mostly too high, most of all in the magnets Fe and FeSn, at 1.7 and 2.6 times the measured."}, "notes": ["BoltzTraP2 interpolated the bands from 1572 irreducible k-points. The sums over the Fermi surface are at 300 K, without spin–orbit coupling. The plasma frequency is Drude's, unscreened. All electrons are taken to have one mean free path λ, which isn't calculated. Correlations that make electrons heavier are left out."], "structure": {"cell": {"a": 8.934, "c": 13.03}, "sites": [["Ca", "6c", 0, 0, 0.3384], ["Zn", "6c", 0, 0, 0.0996], ["Zn", "9d", 0.5, 0, 0.5], ["Zn", "18f", 0.2956, 0, 0], ["Zn", "18h", 0.1635, 0.8365, 0.4873]], "relaxed_in": "r²SCAN", "starting_structure": "a calculated one from the Alexandria database"}, "values": {"plasma_frequency_eV": 4.81, "rms_fermi_velocity_1e5_m_per_s": 6.7, "resistivity_times_mean_free_path_1e-16_ohm_m2": 15.2, "lowest_plasma_frequency_eV": 4.79, "highest_plasma_frequency_eV": 4.83, "resistivity_times_mean_free_path_along_best_axis_1e-16_ohm_m2": 14.9, "resistivity_times_mean_free_path_along_worst_axis_1e-16_ohm_m2": 15.3}, "ground_state": {"method": "r²SCAN", "program": "our DFT code", "energy_above_hull_meV_per_atom": 14, "magnetic_order": "none"}, "notes_on_the_results": {"notes": ["The plasma frequency is 4.83 eV in the ab plane and 4.79 along c, with a root mean square of 4.81. On their own k-mesh, these sums have 0.31 states per eV and atom at the Fermi level.", "The resistivity times λ is 15.3 × 10⁻¹⁶ Ω m² in the ab plane and 14.9 along c, with a harmonic mean of 15.2.", "The remaining notes are on the crystal's structure and ground state.", "An estimate puts this formula's other structure higher. It rests on a stored DFT result in VASP's r²SCAN, shifted by a fit to the scale of our DFT code's r²SCAN. Only the shift depends on a structure that a learned potential relaxed."]}, "run_times": {"this_property": ["Our DFT code, r²SCAN single point with band energies, 9 runs (19 atoms, 175 k-points): from 13 s (bands at 44 k-points) to 2.0 min (bands at 1,572 k-points) on 16 vCPUs (AMD EPYC), summing to 7.3 min.", "BoltzTraP2, band interpolation and Boltzmann transport, 5 runs (19 atoms, 6 bands): from 4 s (44 irreducible k-points) to 16 s (1,572 irreducible k-points) on 4 vCPUs (AMD EPYC), summing to 36 s.", "Together these used 2.0 vCPU-hours."]}}